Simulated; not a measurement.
{"property": "capture of carriers at a defect's level", "host": "α-quartz SiO₂", "formula": "SiO2", "space_group": "P3_221", "defect": "C on a site of O next to an interstitial K", "symbol": "C_O–K_i", "level": "(+1/0)", "method": "Every value is calculated by DFT, and not measured, in our plane-wave PAW DFT code. Each is under its method's name: the screened hybrid HSE06; DD-r²SCAN, which is r²SCAN with a share of 1/ε∞ = 0.417 of unscreened exact exchange; the middle-range hybrid HISS; or plain r²SCAN, whose gap is too narrow. The cell has 144 sites, on r²SCAN's lattice, with one mean-value k-point and smooth cutoffs centred on 510 eV (HSE06 and HISS) and 540 eV (DD-r²SCAN and r²SCAN). Each charge's start came from a search of many sites, shapes and spins in r²SCAN and HSE06, on an earlier build. HSE06 relaxed those starts. To find two states that a downhill path joins, one charge's structure is then given the other charge and relaxed. Each method relaxed both states at those spins, and followed each along the line through the minima, with closed shells kept unpolarised. Lower electronic states were searched for at both minima's structures, and not at the other points. The points take a looser SCF tolerance than the default, which moved a test's energy by under 0.2 meV. Where the carrier leaves its orbital on the defect, the difference of the two curves is extended as a straight line. Levels have Kumagai and Oba's correction (Phys. Rev. B 89, 195205), and count from that method's own band edges. The ions beyond the cell are added, as a second vibration that a point charge displaces, to the relaxation energies, Huang–Rhys factors, light, barriers and cross-sections. Cross-sections follow Alkauskas, Yan and Van de Walle (Phys. Rev. B 90, 075202), on each method's anharmonic curves. All take HSE06's electron–phonon coupling with the bands within 26 meV of the edge, uncorrected for the cell's charge, and a point charge's Sommerfeld factor at HSE06's harmonic mean mass. That analysis is by our own code. There is no spin–orbit coupling, dispersion term, vibrational entropy or narrowing of the gap by vibrations.", "lab_check": {"result": "This kind missed most of the marks that were set before it was compared with measurements. Only its levels passed. The figures are HSE06's, mostly for Si, Ge and GaN, and no gate oxide or silicon nitride was checked.", "levels": "Passed in HSE06 and DD-r²SCAN, and missed in the other two. 55 of 57 were found, and missed by 0.13 eV on average (10% of the gap), and by up to 0.67. DD-r²SCAN's missed by 0.13, HISS's by 0.18 and r²SCAN's by 0.28. Differences within a host missed by 0.14 eV, which is 90% of their mean size, though those over 0.2 eV had the right sign in 93% of pairs. The only three in oxides (Ga₂O₃ and ZnO) were all about 0.4 eV too shallow (34 to 71% of their depth). HSE06's gaps of GaN and AlN are 8% too narrow, and the other hybrids' 5 to 16% too wide. Oxides' gaps may be further off.", "relaxation_energies": "Missed. 20 were too large by 0.17 eV on average (53% of the measured mean), as an offset and not a factor, and the other hybrids' were larger still. In GaN about 0.07 eV of that comes from how the measured ones are defined. Changes within a host were good to 28%, and those over 0.1 eV had the right sign in 96% of pairs. Ten phonon energies were 37% too low, largely as they leave out the ions beyond the cell.", "light": "Missed. All 16 energies were too low, by 0.45 eV on average (17%; DD-r²SCAN's missed by 12% and HISS's by 11%) and by up to 1.3 in ZnO, though changes over 0.2 eV within a host all had the right sign. Ten widths in GaN were within 11% on average, but their order was unreliable.", "cross_sections": "Missed badly. 30 of 44 got a value. The 16 that release under three times their relaxation energy were off by a median factor of 10, and by up to 10⁵. The other 14 were off by a median factor of about 6,000, and by up to 10¹⁰ or more, nearly all too low, as were all 7 at attractive centres.", "barriers": "Missed. The cross-sections' own had a value for only 11, which missed by 0.02 eV on average, or as much as their size. Of the 16 classical barriers on the curves, 8 were under 0.1 eV, and the rest were 0.12 to 2.3 eV. So a high barrier or a small cross-section here doesn't show that the real capture is slow."}, "known_error": "A random sample, of 69 levels of 25 defects, was repeated in HSE06 in a cell about twice as large, at one k-point. In gaps over 2 eV the levels moved by 0.3% of the gap on average, the relaxation energies by 1.5% of their mean and the barriers by 5% of theirs. In narrower gaps those were 1.3%, 7% and 27%, the last mostly in a few cases. Cross-sections typically moved under twofold, but at worst by over 10⁵ (in Ge). By the later, fuller set of those repeats, about one in nine distances between the minima, and one in seven Huang–Rhys factors, moved by 10% or more. Searching 26 crossings in all coordinates changed their barriers by about 20% of their mean, and lowered 5 by over 0.1 eV. In a small cell, VASP's HSE06 repeated 172 sums of the two relaxation energies to 0.3% of their mean in the wider gaps, and to 0.5% in the narrower. In one more it ended in another electronic state, and was 55% higher. A barrier that rests on an extended curve is rough. Searching 61 defects again, with three times the random moves, found a lower state at 7 of their 183 stable charges (4%).", "definitions": "Q is the mass-weighted distance along the straight line from the higher charge's minimum (x = 0) to the lower's (x = 1). A charge's relaxation energy is its energy at the other's structure above its own minimum. Its phonon energy is from the cell's curvature along Q about that minimum, and its Huang–Rhys factor counts the phonons in its relaxation. A barrier on the curves is the least classical energy at which the two states meet, with the carrier at its band's edge. Tunnelling or a crossing off the line can make a real activation energy far lower, and a repulsive centre's field adds to it. Marcus's is (released − λ)²/4λ, for the mean relaxation energy λ, where the two are within twofold. A capture is inverted if it releases more than the final charge's relaxation energy. Light's energies are vertical ones, between the level and that band's edge. They're given where they lie in the gap and both charges keep the carrier on the defect, and don't show that it glows. A width is at half height, for a Gaussian. It takes one vibration along the line for all those in the cell, and so is narrower than they would give wherever soft and stiff ones both take part. A cross-section is for direct capture by many phonons alone, into one final structure, and is the coefficient over √(3kT/m), with the density-of-states mass. It leaves out capture through excited or hydrogen-like states, other vibrations, Auger capture and light, so a real one can be far larger. The carrier is taken to be in its band, though many oxides trap holes by themselves. A host's atom between the sites, with an empty site beside it, has sometimes just swung aside by about 1 Å, with its bonds whole. A small v is a vacancy.", "notes_with_values_in_HSE06_unless_they_name_another_method": ["Some of these results are doubtful; see the notes after them."], "band_gap_eV": {"HSE06": 7.82, "DD-r²SCAN": 10.58, "HISS": 8.97, "r²SCAN": 6.61}, "level_above_valence_band_eV": {"HSE06": 2.13, "DD-r²SCAN": 4.15, "HISS": 2.95, "r²SCAN": 1.3}, "distance_between_the_minima_u½Å": {"HSE06": 8.18, "DD-r²SCAN": 8.82, "HISS": 8.43, "r²SCAN": 8.07}, "longest_move_of_an_atom_Å": {"HSE06": 1.14, "DD-r²SCAN": 1.23, "HISS": 1.17, "r²SCAN": 1.13}, "part_of_each_relaxation_energy_from_ions_beyond_the_cell_eV": 0.33, "states": [{"charge": 1, "net_spin_μB": 2, "structure_in_HSE06": "One Si lies between the sites, with 3 O at 1.60 to 1.65 Å and 1 C at 1.83 Å. One O lies between the sites, with 1 Si at 1.65 Å and 1 K at 2.47 Å. One C lies 0.36 Å from a 2-fold site of O, with 3 Si at 1.82 to 1.83 Å. One K lies between the sites, with 9 O at 2.47 to 3.01 Å and 1 Si at 3.13 Å. A 4-fold site of Si is empty, 1.44 Å from the Si, 1.87 Å from the O and 3.26 Å from the C. A 2-fold site of O is empty, 3.05 Å from the Si, 1.06 Å from the O and 4.87 Å from the C. The two empty sites are 1.62 Å apart.", "relaxation_is_a_rough_one_from_an_extended_curve_in": "r²SCAN", "relaxation_energy_eV": {"HSE06": 1.9, "DD-r²SCAN": 2.65, "HISS": 2.48, "r²SCAN": 1.69}, "phonon_energy_meV": {"HSE06": 26, "DD-r²SCAN": 27, "HISS": 26, "r²SCAN": 25}, "Huang_Rhys_factor": {"HSE06": 63.0, "DD-r²SCAN": 89.0, "HISS": 84.0, "r²SCAN": 56.0}}, {"charge": 0, "net_spin_μB": 1, "structure_in_HSE06": "One Si lies between the sites, with 3 O at 1.61 to 1.64 Å and 1 C at 1.84 Å. One O lies between the sites, with 2 Si at 1.59 to 1.87 Å and 1 K at 2.48 Å. One C lies 0.33 Å from a 2-fold site of O, with 3 Si at 1.82 to 1.84 Å. One K lies between the sites, with 8 O at 2.48 to 3.00 Å and 1 Si at 2.99 Å. A 4-fold site of Si is empty, 1.46 Å from the Si, 2.62 Å from the O and 3.29 Å from the C. A 2-fold site of O is empty, 3.07 Å from the Si, 1.47 Å from the O and 4.90 Å from the C. The two empty sites are 1.62 Å apart. Of the host's other atoms, these have drawn together: Si–Si from 3.06 to 2.47 Å.", "relaxation_energy_eV": {"HSE06": 1.46, "DD-r²SCAN": 1.37, "HISS": 1.42, "r²SCAN": 1.27}, "phonon_energy_meV": {"HSE06": 35, "DD-r²SCAN": 36, "HISS": 35, "r²SCAN": 34}, "Huang_Rhys_factor": {"HSE06": 35.0, "DD-r²SCAN": 32.0, "HISS": 34.0, "r²SCAN": 31.0}}], "electron_capture": {"reaction": "C_O–K_i(+1) + e⁻ → C_O–K_i(0)", "centre": "attractive", "energy_released_eV": {"HSE06": 5.69, "DD-r²SCAN": 6.43, "HISS": 6.02, "r²SCAN": 5.3}, "barrier_rests_on_an_extended_curve_in": "HSE06 and r²SCAN", "barrier_on_the_curves_eV": {"HSE06": "over 2.5", "DD-r²SCAN": "over 2.5", "HISS": "over 2.5", "r²SCAN": "over 2.5"}, "Marcus's_barrier_eV": {"HSE06": 2.4, "DD-r²SCAN": 2.43, "HISS": 2.13, "r²SCAN": 2.47}, "emitted_light_eV": {"HSE06": 4.23, "DD-r²SCAN": 5.06, "HISS": 4.61, "r²SCAN": 4.03}, "its_width_at_0_K_eV": {"HSE06": 0.5, "DD-r²SCAN": 0.5, "HISS": 0.51, "r²SCAN": 0.49}, "absorbed_light_that_frees_the_carrier_eV": {"HSE06": 7.59, "DD-r²SCAN": 9.09, "HISS": 8.51}, "doubts_on_the_cross_section": "In HSE06 the capture releases over three times its relaxation energy, where one vibration gives far too little, and other routes usually take over. An attractive centre often captures much faster through its hydrogen-like states.", "direct_multiphonon_cross_section_at_300_K_cm²": {"HSE06": "under 1e-24", "DD-r²SCAN": "under 1e-24", "HISS": "under 1e-24", "r²SCAN": "under 1e-24"}, "in_HSE06": {"coupling_eV_per_u½Å": 0.034, "coupling_taken_at": "C_O–K_i(0)", "Sommerfeld_factor_at_300_K": 25.0}}, "hole_capture": {"reaction": "C_O–K_i(0) + h⁺ → C_O–K_i(+1)", "centre": "neutral", "energy_released_eV": {"HSE06": 2.13, "DD-r²SCAN": 4.15, "HISS": 2.95, "r²SCAN": 1.3}, "barrier_rests_on_an_extended_curve_in": "DD-r²SCAN, HISS and r²SCAN", "barrier_on_the_curves_eV": {"HSE06": 0.04, "r²SCAN": 0.07}, "Marcus's_barrier_eV": {"HSE06": 0.03, "DD-r²SCAN": 0.57, "HISS": 0.13, "r²SCAN": 0.01}, "emitted_light_eV": {"HSE06": 0.24, "DD-r²SCAN": 1.49, "HISS": 0.47}, "absorbed_light_that_frees_the_carrier_eV": {"HSE06": 3.59, "DD-r²SCAN": 5.52, "HISS": 4.37, "r²SCAN": 2.58}, "doubts_on_the_cross_section": "A value over 1.0e-14 cm² passes what s-wave scattering allows at 300 K, so it only shows that the capture is very fast.", "direct_multiphonon_cross_section_at_300_K_cm²": {"HSE06": 2.6e-14, "DD-r²SCAN": 3.6e-18, "HISS": 9.6e-15, "r²SCAN": 1.5e-14}, "its_range_among_the_hybrids_in_decades": 3.9, "in_HSE06": {"coupling_eV_per_u½Å": 0.014, "coupling_taken_at": "C_O–K_i(+1)", "Sommerfeld_factor_at_300_K": 1.0, "coefficient_at_300_K_cm³_per_s": 1.5e-07, "cross_section_cm²": {"150 K": 3.4e-14, "450 K": 2.3e-14}, "its_activation_energy_near_300_K_eV": -0.01}}, "agreement_between_methods": {"the_level_lies": {"in the gap's lower half": "HSE06, DD-r²SCAN, HISS and r²SCAN"}, "the_lower_barrier_on_the_curves_is": {"the hole's": "HSE06, DD-r²SCAN, HISS and r²SCAN"}, "the_electron's_capture_is": {"inverted": "HSE06, DD-r²SCAN, HISS and r²SCAN"}, "the_hole's_capture_is": {"inverted": "HSE06, DD-r²SCAN and HISS", "not inverted": "r²SCAN"}, "range_of_λ_among_the_hybrids_as_percent_of_its_mean": 18}, "atoms_in_HSE06": {"orbital_that_takes_the_carrier": "By Löwdin's projections at x = 0.5 and one k-point, which can make like atoms differ, it has 74% on O1 (mostly p) and 12% on O6 (mostly p), and 1% on the half of the atoms that is furthest from the defect.", "bonds_and_near_distances_that_change_most_Å_from_+1_to_0": ["Si5–O1 3.137 → 1.873", "O5–K1 4.105 → 3.352", "Si5–Si2 2.948 → 2.468", "O10–K1 3.014 → 3.356", "O7–K1 2.713 → 2.876", "O9–K1 2.871 → 3.001"], "columns": "atom | place at x = 0, in Å from the defect's middle | move to x = 1, in Å | moments at x = 0 and 1, in μB | Bader charges likewise", "nearest_atoms": ["C1 | -0.39 -2.39 -2.18 | -0.02 -0.01 -0.04 | 0.64 0.65 | -2.23 -2.22", "K1 | -1.18 1.38 0.88 | 0.32 0.04 0.03 | 0.01 0.00 | 0.86 0.87", "Si1 | -0.01 -1.05 -0.99 | -0.01 -0.03 -0.01 | 0.07 0.07 | 3.24 3.24", "O1 | 1.25 0.98 1.12 | -0.10 -0.14 1.13 | 0.84 0.00 | -0.88 -1.64", "O2 | -0.44 -1.39 0.54 | -0.01 -0.09 -0.03 | 0.01 0.01 | -1.68 -1.68", "O3 | 1.53 -0.64 -1.01 | -0.04 0.07 0.08 | 0.02 0.01 | -1.66 -1.67", "Si2 | 1.70 2.29 2.01 | -0.02 0.05 0.18 | 0.04 0.00 | 3.32 3.30", "O4 | -0.91 0.26 -1.43 | -0.02 -0.02 0.03 | 0.00 0.00 | -1.67 -1.68", "Si3 | 0.16 -4.07 -1.74 | -0.03 0.00 -0.01 | 0.07 0.07 | 3.26 3.26", "Si4 | -1.44 -1.95 -3.61 | -0.03 -0.01 -0.06 | 0.07 0.07 | 3.26 3.26", "O5 | 2.57 3.05 0.94 | -0.40 -0.22 -0.21 | 0.05 0.00 | -1.64 -1.68", "O6 | 2.43 1.67 3.28 | 0.39 0.41 0.01 | 0.03 0.00 | -1.65 -1.65", "O7 | -2.96 1.57 2.92 | 0.02 -0.02 -0.02 | 0.00 0.00 | -1.68 -1.68", "O8 | 2.71 -0.87 2.53 | 0.11 0.00 -0.12 | 0.01 0.00 | -1.66 -1.67", "O9 | -2.23 -0.84 2.38 | 0.05 -0.01 0.00 | 0.00 0.00 | -1.67 -1.68", "O10 | -3.32 -0.12 -0.62 | -0.04 -0.07 -0.03 | 0.00 0.00 | -1.67 -1.68", "Si5 | 2.71 0.15 3.77 | -0.18 0.24 -0.34 | 0.00 0.00 | 3.35 3.34", "O11 | 4.14 0.17 4.45 | -0.14 0.05 -0.17 | 0.00 0.00 | -1.68 -1.67"]}, "curves_in_HSE06": {"columns": "x | Q in u½Å | the cell's energy in eV above its own minimum, of C_O–K_i(+1) | of C_O–K_i(0). Brackets mark a point that the curve leaves out, as one charge's electrons are changing their state there or before it, and a dash one that wasn't obtained.", "points": ["-0.62 | -5.11 | 2.591 | (4.594)", "-0.46 | -3.80 | 1.405 | 3.240", "-0.31 | -2.56 | 0.617 | 2.261", "-0.17 | -1.38 | 0.169 | 1.599", "0.00 | 0.00 | 0.000 | 1.128", "0.10 | 0.82 | 0.051 | 0.969", "0.20 | 1.64 | 0.188 | 0.874", "0.30 | 2.45 | 0.387 | 0.814", "0.40 | 3.27 | 0.619 | 0.761", "0.50 | 4.09 | 0.860 | 0.687", "0.60 | 4.91 | 1.084 | 0.573", "0.70 | 5.72 | 1.272 | 0.417", "0.80 | 6.54 | 1.412 | 0.236", "0.90 | 7.36 | 1.488 | 0.074", "1.00 | 8.18 | 1.565 | 0.000", "1.15 | 9.37 | 1.924 | 0.252", "1.22 | 9.96 | 2.318 | 0.631", "1.31 | 10.69 | (3.098) | 1.433", "1.39 | 11.40 | – | 2.628"]}, "host_crystal": {"primitive_cell_Å": ["4.9192 0.0000 0.0000", "-2.4596 4.2602 0.0000", "0.0000 0.0000 5.4160"], "supercell_matrix": [[-2, 1, 0], [-2, -3, 0], [2, 1, 2]], "nearest_image_Å": 13, "means_over_directions_in_r²SCAN": {"optical_permittivity": 2.4, "static_permittivity": 4.5, "mean_longitudinal_optical_phonon_meV": 124}, "masses_of_one_band_and_valley_in_HSE06": {"electron": {"density_of_states": 0.49, "harmonic_mean": 0.49}, "hole": {"density_of_states": 4.2, "harmonic_mean": 3.0}}}, "notes_on_the_results": {"notes_with_values_in_HSE06_unless_they_name_another_method": ["This C_O–K_i(+1) lies 1.28 eV above the lowest that was found at that charge, and so is metastable. The level between the two charges' lowest states is at 3.41 eV from the valence band's edge.", "At the other charge's structure C_O–K_i(+1) has a lower electronic state than the one whose values are given: by 0.19 eV in HSE06 (net spin 0 μB) and 0.21 eV in HISS (net spin 0 μB).", "In HSE06, DD-r²SCAN, HISS and r²SCAN an atom moves by over 0.6 Å, so one straight vibration describes the change only roughly.", "In DD-r²SCAN the carrier changes its orbital on the defect between the minima. The curves keep to one orbital, so barriers beyond that change are less sure.", "A level that involves a strongly relaxed state can depend on the cell. "]}, "run_times": ["HSE06 relaxation and search for lower electronic states in our DFT code, 4 runs (145 atoms): 19 to 52 s each on one H100.", "HSE06 in our DFT code: both charges' relaxations, the points of both curves, and the searches for lower electronic states (145 atoms): 270 s on one H100.", "HSE06 relaxation of the perfect supercell, and band edges in the primitive cell, in our DFT code (144 atoms): 15 s on one H200.", "HSE06 electron–phonon couplings with the band edges in our DFT code (145 atoms): 152 s on one H100.", "DD-r²SCAN in our DFT code: both charges' relaxations, the points of both curves, and the searches for lower electronic states (145 atoms): 353 s on one H100.", "DD-r²SCAN relaxation of the perfect supercell, and band edges in the primitive cell, in our DFT code (144 atoms): 14 s on one H200.", "HISS in our DFT code: both charges' relaxations, the points of both curves, and the searches for lower electronic states (145 atoms): 332 s on one H100.", "HISS relaxation of the perfect supercell, and band edges in the primitive cell, in our DFT code (144 atoms): 24 s on one H200.", "r²SCAN in our DFT code: both charges' relaxations, the points of both curves, and the searches for lower electronic states (145 atoms): 1,279 s on 32 vCPUs (AMD EPYC 9755).", "r²SCAN relaxation of the perfect supercell, and band edges in the primitive cell, in our DFT code (144 atoms): 10 s on 32 vCPUs (AMD EPYC)."]}